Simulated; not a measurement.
{"formula": "Ti3Te5", "space_group": "P-1", "property": "surface energy and work function", "of": {"face": "(0 1 -1)", "terminations": ["Ti, with 5 Te at 1.54 Å, Ti at 3.09 Å and 3 Ti at 3.20 Å beneath it as cut", "5 Te, with Ti at 1.55 Å and 3 Ti at 1.66 Å beneath it as cut"]}, "method": {"name": "r²SCAN+rVV10 on a slab", "program": "dft", "known_error": "In our r²SCAN tests on four faces of Fe and Ni, work functions were 0.25 to 1.0 eV too low, and Fe's mean surface energy matched measurement; other magnets' are untested."}, "notes": ["The slab was started in the crystal's magnetic order, and no other was tried at the face.", "The surface stress is rough: in our test on one face of a metal, it went from 0.8 to 1.9 N/m with the mesh and the thickness.", "The moments are sizes, for each element's outermost atoms, however deep those lie. Each is within a sphere whose radius is about 0.4 of its atom's shortest bond, so a change in that bond at the face changes the value by that alone.", "The cut breaks 4.6 Ti–Te (2.75 to 2.77 Å) and 1.5 Ti–Ti (3.09 Å) bonds per nm², for the two new faces together.", "The slab's two sides differ, so its energy and stress are their means, and any pair of numbers is in the order of the terminations.", "The slab is bare and stoichiometric. A learned potential (PET-OMat) chose its cut and starting positions, from which r²SCAN+rVV10 relaxed it, with its middle held. A reconstruction may have been missed, and no other thickness was tried.", "The values leave out spin–orbit coupling.", "The remaining notes are on the crystal's structure and ground state.", "r²SCAN+rVV10 can give a metal moments that are too large, or that the real one lacks, and can choose the wrong order."], "structure": {"cell": {"a": 6.722, "b": 7.472, "c": 9.249, "alpha": 105.54, "beta": 111.1, "gamma": 90.35}, "sites": [["Ti", "1a", 0, 0, 0], ["Ti", "1e", 0.5, 0.5, 0], ["Ti", "2i", 0.0977, 0.7165, 0.1999], ["Ti", "2i", 0.313, 0.1034, 0.6017], ["Te", "2i", 0.0202, 0.9328, 0.6959], ["Te", "2i", 0.1805, 0.4496, 0.6987], ["Te", "2i", 0.2218, 0.3536, 0.1124], ["Te", "2i", 0.3885, 0.8587, 0.0923], ["Te", "2i", 0.4136, 0.7432, 0.5016]], "relaxed_in": "r²SCAN+rVV10", "starting_structure": "a guess, made by putting other elements into another crystal's structure, and relaxing or resizing it with learned potentials", "slab": {"atoms": 32, "thickness_A": 12.8, "surface_cell": {"a": 6.72, "b": 10.21, "gamma": 109.1}}}, "values": {"mean_surface_energy_J_per_m2": 0.51, "work_function_eV": [3.62, 5.01], "mean_tensile_surface_stress_averaged_over_directions_N_per_m": 0.0, "outer_atoms_move_out_from_slab_middle_A": [{"Ti": -0.48}, {"Te": 0.01}], "moment_within_spheres_of_topmost_atoms_μB": [{"Ti": 0.22}, {"Ti": 0.21}], "their_moment_within_spheres_in_the_crystal_μB": [{"Ti": 0.22}, {"Ti": 0.23}]}, "ground_state": {"method": "r²SCAN+rVV10", "program": "dft", "energy_above_hull_meV_per_atom": 10, "magnetic_order": "ferromagnetic"}, "notes_on_the_results": {"notes": ["Another cut of this face gives 0.49 J/m²."]}, "run_times": {"this_property": ["The learned potential PET-OMat, first guess at the structure, which DFT may not use (16 atoms): 14 s on 4 vCPUs (AMD EPYC).", "The learned potential PET-OMat, screening and relaxations of candidate slabs, 3 runs (at most 96 atoms): from 46 s (1 face) to 8.2 min (22 faces) on 16 vCPUs (AMD EPYC), summing to 10 min.", "r²SCAN+rVV10 relaxation in a fixed cell (32 atoms, 24 k-points, spin-polarised, cell with vacuum, 4 steps): 62 min on 16 vCPUs (Intel Xeon).", "r²SCAN+rVV10 relaxation in a fixed cell, 3 runs (spin-polarised, cell with vacuum): from 3.2 h (64 atoms, 12 k-points, 5 steps) to 4.4 h (96 atoms, 8 k-points, 11 steps) on 32 vCPUs (AMD EPYC), summing to 11 h.", "r²SCAN+rVV10 single point, 4 runs (spin-polarised): from 9.4 min (16 atoms, 594 k-points) to 33 min (32 atoms, 54 k-points, cell with vacuum) on 16 vCPUs (Intel Xeon), summing to 95 min.", "r²SCAN+rVV10 single point, 4 runs (spin-polarised): from 14 min (32 atoms, 330 k-points) to 1.9 h (64 atoms, 30 k-points, cell with vacuum) on 32 vCPUs, summing to 3.7 h.", "r²SCAN+rVV10 relaxation in a fixed cell, with its SCF unconverged, 3 runs (spin-polarised, cell with vacuum): from 22 min (64 atoms, 12 k-points) to 4.7 h (96 atoms, 8 k-points) on 32 vCPUs, summing to 6.4 h.", "r²SCAN+rVV10 relaxation in a fixed cell, out of memory (96 atoms, 8 k-points, spin-polarised, cell with vacuum): 7 s on 32 vCPUs (Intel Xeon).", "Together these used 729 vCPU-hours.", "These runs were for 5 cuts of its faces together."]}}